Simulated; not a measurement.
{"material": "amorphous Al₂O₃", "defect": "Yb in place of Al", "method": "These results are calculated by density functional theory, in the hybrid HSE06 unless a key names another functional. The film is modelled by 6 periodic cells, with no surface, which were chosen from 8 for a low energy and a wide gap. First the learned potential PET-MAD-S 1.6 quenched them from the melt at about 60 K/ps, with springs to keep hot anions from pairing. r²SCAN then aged each by keeping whichever of over 100 local disturbances lowered it, and r²SCAN+rVV10 relaxed it to zero stress. Plain r²SCAN then relaxed its atoms once more. Each site is a random Al atom of a cell. The film only relaxes about the defect, and isn't melted or annealed with it, so an impurity that was there during growth may be bonded otherwise. Our plane-wave PAW DFT code relaxed each charge at fixed volume and spin, first in r²SCAN (500 eV) from distorted starts and from the neighbouring charges' structures, and then in HSE06 (450 eV) from the best of those, at the k-point (¼, ¼, ¼), with Γ too for the band edges. Spin–orbit coupling and zero-point motion are left out. Charged cells have Kumagai and Oba's correction, and vertical levels that of Gake et al., both in our own code, with the film's dielectric constants from perturbation theory in r²SCAN, at Γ in one to three of its cells.", "known_error": "In our tests, mostly on vacancies, H and main-group guests in oxides and nitrides, a site's thermodynamic level in HSE06 moved by 0.05 eV in VASP at the same structures (root mean square), by 0.2 in a cell four times as large, and by 0.2 with 60% more starts, which moved a mean of six sites by 0.1. Most hardly moved, and a few by 1 eV or more. Those starts moved HSE06's vertical levels by 0.4 eV, and formation energies in both HSE06 and r²SCAN by 0.2, apart from two sites in Si₃N₄. Where we compared them, HSE06's gaps of such cells lay from about 1.5 eV under measured ones (SiO₂ and AlN) to about 1 over (Nb₂O₅), so whether a level near an edge is in a real film's gap isn't settled.", "check_against_measurements": "In HSE06, eleven vertical levels in amorphous oxides were 0.9 eV from measured absorption, photoemission and detrapping energies (root mean square), which misses our bar of 0.6, though an absorption also has the attraction that these leave out. The error in a change was 1.2 eV, against 2.1 for predicting none. HSE06's thermodynamic levels in two silicate glasses failed against redox potentials in melts: under 80% of pairs were in order, and changes were worse than predicting none. A melt compensates each charge and these cells don't, and the errors follow the defect's charge, by about 1 eV for each unit.", "warnings": ["Where a relaxed state has an unpaired hole on the film's anions, its spin was only tried parallel to the 4f shell's."], "definitions": "A level is the Fermi level at which two relaxed charges are equal in energy, whatever barrier lies between them. A vertical level keeps the atoms of its first charge, and has no attraction between electron and hole. Each method's edges are its own highest filled and lowest empty levels of the same cell with nothing added. They can be tail states, and they and the film's own traps can lie on the miscoordinated atoms that a fast quench leaves. U is the level at which a charge gains an electron less that at which it loses one. It is given only at sites where every carrier is on or beside the defect, and the spin on the Yb changes in both steps with no bond between anions made or broken, so its mean needn't be the difference of the mean levels. A carrier counts as spread if under about half of it lies in a sphere of 15 atoms' volume. So small a cell can't hold a shallow, hydrogen-like state. A state with no unpaired electron is spin-restricted. Each method has its own state of each charge, which is the lowest that it found, except that one with a spread carrier has to be 0.7 eV lower to count, and one with a carrier trapped elsewhere 0.5 eV. Charges that weren't tried can be lower, as the film itself can trap further carriers. A bond is any contact within 0.45 Å of the covalent radii's sum that no third atom bridges at over 80°. Formation energies have the Fermi level at the method's own valence edge, and exchange atoms with fcc Yb and fcc Al. They leave out what the glass itself gained, where undoing the defect shows a gain. If the Yb held all the change, its formal valence would be the charge plus 3. An atom's spin or share is that in its Voronoi cell.", "charges_tried": ["+1", "0", "−1"], "site": "4 of 6", "place_angstrom": [7.16, 7.53, 7.83], "bonds_of_the_Al_that_was_there_in_r2scan": "O at 1.77, O at 1.79, O at 1.82, O at 1.86, O at 2.01 Å", "the_host_cells_atoms_by_number_of_bonds_in_r2scan": {"Al": {"4": 21, "5": 19, "6": 4}, "O": {"2": 3, "3": 55, "4": 8}}, "structure_before_relaxing_made_from_the_r2scan_host": {"lattice_angstrom": [[10.424, -0.027, -0.093], [-0.027, 10.313, 0.183], [-0.093, 0.183, 10.787]], "positions_angstrom": {"Al1": [9.85, 7.89, 7.23], "Al2": [8.38, 10.27, 3.46], "Al3": [8.18, 6.14, 5.24], "Al4": [0.93, 5.05, 7.98], "Al5": [5.69, 5.9, 3.45], "Al6": [1.79, 2.8, 6.66], "Al7": [2.08, 7.62, 9.2], "Al8": [0.08, 8.21, 1.06], "Al9": [9.79, 3.28, 1.02], "Al10": [8.71, 2.98, 4.95], "Al11": [10.12, 2.55, 9.22], "Al12": [8.47, 6.77, 2.45], "Al13": [10.08, 0.54, 0.66], "Al14": [3.24, 4.98, 10.33], "Al15": [7.33, 9.26, 1.21], "Al16": [2.07, 2.69, 1.3], "Al17": [3.7, 8.1, 3.71], "Al18": [0.57, 10.31, 8.27], "Al19": [4.55, 8.71, 7.82], "Al20": [1.11, 3.77, 4.0], "Al21": [7.0, 4.53, 1.14], "Al22": [7.27, 2.22, 7.83], "Al23": [0.56, 6.94, 4.16], "Al24": [3.09, 0.66, 7.78], "Al25": [1.94, 8.87, 6.0], "Al26": [5.42, 0.74, 9.89], "Al27": [2.8, 9.81, 0.2], "Al28": [8.32, 0.25, 6.35], "Al29": [4.83, 7.76, 10.85], "Al30": [5.78, 5.76, 9.36], "Al31": [1.36, 9.85, 2.83], "Al32": [8.49, 5.01, 8.98], "Al33": [4.83, 2.98, 2.82], "Al34": [5.96, 4.3, 5.68], "Al35": [7.58, 2.14, 2.01], "Al36": [8.29, 9.9, 9.42], "Al37": [4.92, 10.07, 2.38], "Al38": [0.58, 5.84, 0.12], "Al39": [6.44, 8.54, 5.09], "Al40": [3.32, 6.19, 6.44], "Al41": [2.79, 5.4, 2.52], "Al42": [4.75, 3.17, 8.2], "Al43": [2.83, 1.24, 3.98], "O44": [5.56, 4.17, 3.92], "O45": [1.97, 10.01, 4.57], "O46": [4.52, 1.31, 3.33], "O47": [7.72, 4.46, 5.35], "O48": [6.88, 5.97, 2.14], "O49": [10.33, 3.52, 5.09], "O50": [4.58, 10.24, 8.76], "O51": [5.96, 8.41, 6.79], "O52": [3.22, 9.2, 2.4], "O53": [8.24, 1.85, 3.64], "O54": [3.39, 2.39, 7.51], "O55": [9.81, 0.73, 9.14], "O56": [4.82, 5.53, 5.99], "O57": [9.09, 9.28, 0.43], "O58": [5.7, 8.5, 1.32], "O59": [8.51, 8.28, 8.72], "O60": [3.24, 8.37, 10.4], "O61": [0.69, 3.5, 2.28], "O62": [7.19, 5.14, 10.3], "O63": [3.4, 7.29, 7.88], "O64": [0.7, 7.7, 10.39], "O65": [2.95, 3.34, 10.73], "O66": [8.33, 1.98, 6.3], "O67": [3.35, 9.64, 6.79], "O68": [8.52, 3.22, 8.68], "O69": [0.81, 8.07, 2.81], "O70": [9.85, 5.92, 7.98], "O71": [3.28, 3.71, 2.51], "O72": [7.43, 0.41, 7.87], "O73": [9.67, 6.57, 1.18], "O74": [8.33, 7.39, 6.39], "O75": [7.07, 5.76, 8.03], "O76": [0.75, 3.31, 8.11], "O77": [4.43, 4.73, 8.86], "O78": [4.77, 5.8, 0.14], "O79": [2.07, 4.93, 6.65], "O80": [6.86, 10.19, 10.44], "O81": [9.73, 9.74, 6.96], "O82": [2.08, 0.24, 9.22], "O83": [9.32, 6.28, 3.92], "O84": [8.41, 3.87, 1.92], "O85": [2.13, 5.55, 0.95], "O86": [8.74, 1.76, 0.73], "O87": [8.11, 8.49, 2.66], "O88": [1.13, 9.77, 0.95], "O89": [5.97, 3.09, 6.9], "O90": [7.7, 9.79, 5.05], "O91": [1.84, 5.76, 9.33], "O92": [1.09, 8.53, 7.98], "O93": [2.3, 2.68, 4.87], "O94": [6.9, 0.36, 2.12], "O95": [0.58, 2.12, 0.19], "O96": [2.08, 1.26, 2.37], "O97": [9.89, 4.59, 10.34], "O98": [0.5, 7.74, 5.73], "O99": [5.18, 9.02, 3.98], "O100": [2.96, 7.53, 5.2], "O101": [1.43, 1.04, 6.93], "O102": [5.89, 2.27, 9.2], "O103": [5.72, 7.63, 9.23], "O104": [1.58, 5.5, 3.81], "O105": [10.02, 0.15, 2.51], "O106": [4.37, 0.39, 0.47], "O107": [6.69, 6.85, 4.54], "O108": [6.06, 3.04, 1.57], "O109": [4.11, 6.49, 2.99], "Yb110": [7.16, 7.53, 7.83]}}, "gap_in_hse06_ev": 5.44, "gap_in_r2scan_ev": 4.34, "levels": [{"charges": "+1/0", "above_valence_edge_in_hse06_ev": 0.44, "below_conduction_edge_in_hse06_ev": 4.99, "above_valence_edge_in_r2scan_ev": -0.26, "notes_on_hse06": ["Here the spin changes on the atoms beside the Yb, and hardly on the Yb itself."]}, {"charges": "0/−1", "above_valence_edge_in_hse06_ev": 4.87, "below_conduction_edge_in_hse06_ev": 0.57, "above_valence_edge_in_r2scan_ev": 3.47}], "vertical_levels": [{"from_charge": "+1", "to_charge": "0", "above_valence_edge_in_hse06_ev": 2.45, "below_conduction_edge_in_hse06_ev": 2.98}, {"from_charge": "0", "to_charge": "−1", "above_valence_edge_in_hse06_ev": 6.09, "below_conduction_edge_in_hse06_ev": -0.66, "notes_on_hse06": ["Here it lies within the conduction band."]}, {"from_charge": "−1", "to_charge": "0", "above_valence_edge_in_hse06_ev": 3.54, "below_conduction_edge_in_hse06_ev": 1.9}], "states_in_hse06": [{"charge": "+1", "unpaired_electrons": 2, "carriers": "on or beside the defect", "lowest_of_the_charges_tried_at_fermi_levels": "below 0.44 eV", "formation_energy_in_r2scan_ev": 1.59, "correction_included_in_hse06_ev": 0.48, "bonds_of_the_added_Yb": "O at 2.09, O at 2.10, O at 2.11, O at 2.12, O at 2.17 Å", "atoms_with_most_spin": [{"atom": "Yb110", "spin": 0.98}, {"atom": "O59", "spin": 0.51, "from_the_added_atom_angstrom": 2.2, "bonds": "Al at 1.83, Al at 2.06, Yb at 2.17 Å"}, {"atom": "O81", "spin": 0.47, "from_the_added_atom_angstrom": 3.3, "bonds": "Al at 1.76, Al at 1.90, Al at 1.97 Å"}], "other_minima": [{"uncorrected_energy_over_this_in_hse06_ev": -0.1, "unpaired_electrons": 2, "carriers": "some trapped elsewhere in the film"}], "unpaired_electrons_tried_in_either_method": [2], "starts": {"HSE06": 3, "r²SCAN": 9}, "failed_starts_in_either_method": {"The electrons didn't reach self-consistency.": 1}, "largest_force_ev_per_angstrom": 0.052, "relaxed_positions_of_atoms_that_moved_over_0.15_angstrom": {"Al1": [10.02, 7.72, 7.13], "Al6": [1.63, 2.75, 6.6], "Al19": [4.41, 8.9, 7.56], "Al29": [4.82, 7.63, 11.01], "Al30": [5.81, 5.62, 9.49], "Al36": [8.36, 10.09, 9.51], "O51": [5.84, 8.6, 6.62], "O59": [8.97, 8.57, 8.69], "O63": [3.5, 7.41, 7.87], "O67": [3.24, 9.84, 6.67], "O74": [8.49, 7.31, 6.33], "O75": [7.08, 5.54, 8.1], "O78": [4.76, 5.65, 0.3], "O79": [2.07, 5.1, 6.63], "O101": [1.28, 1.02, 7.0], "O103": [5.82, 7.45, 9.55]}}, {"charge": "0", "unpaired_electrons": 1, "carriers": "on or beside the defect", "lowest_of_the_charges_tried_at_fermi_levels": "above 0.44 eV and below 4.87 eV", "formation_energy_in_r2scan_ev": 1.34, "bonds_of_the_added_Yb": "O at 2.08, O at 2.11, O at 2.11, O at 2.13, O at 2.13 Å", "atoms_with_most_spin": [{"atom": "Yb110", "spin": 0.99}], "unpaired_electrons_tried_in_either_method": [1], "starts": {"HSE06": 1, "r²SCAN": 9}, "largest_force_ev_per_angstrom": 0.04, "relaxed_positions_of_atoms_that_moved_over_0.15_angstrom": {"Al19": [4.38, 8.87, 7.56], "Al29": [4.79, 7.63, 11.01], "Al30": [5.81, 5.63, 9.49], "O51": [5.79, 8.56, 6.61], "O59": [8.9, 8.43, 8.73], "O67": [3.21, 9.82, 6.69], "O74": [8.45, 7.38, 6.31], "O75": [7.05, 5.53, 8.09], "O78": [4.74, 5.65, 0.31], "O81": [9.85, 9.76, 6.79], "O103": [5.75, 7.43, 9.54], "Yb110": [7.14, 7.63, 7.97]}}, {"charge": "−1", "unpaired_electrons": 0, "carriers": "on or beside the defect", "lowest_of_the_charges_tried_at_fermi_levels": "above 4.87 eV", "formation_energy_in_r2scan_ev": 4.81, "correction_included_in_hse06_ev": -0.02, "bonds_of_the_added_Yb": "O at 2.16, O at 2.20, O at 2.23, O at 2.23, O at 2.25, O at 2.98 Å", "unpaired_electrons_tried_in_either_method": [0], "starts": {"HSE06": 1, "r²SCAN": 10}, "largest_force_ev_per_angstrom": 0.041, "relaxed_positions_of_atoms_that_moved_over_0.15_angstrom": {"Al1": [9.93, 8.2, 7.01], "Al32": [8.35, 4.84, 8.96], "Al34": [6.02, 4.39, 5.85], "Al36": [8.43, 10.01, 9.43], "O51": [5.84, 8.51, 6.69], "O59": [9.1, 8.61, 8.65], "O68": [8.49, 3.09, 8.76], "O70": [9.67, 5.71, 8.08], "O74": [8.55, 7.45, 6.23], "O75": [6.87, 5.33, 7.99], "O78": [4.69, 5.71, 0.24], "O81": [9.85, 9.97, 6.68], "O92": [1.15, 8.61, 7.87], "O103": [5.49, 7.52, 9.31], "Yb110": [7.32, 7.54, 8.05]}}]}